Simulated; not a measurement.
{"formula": "CaB4O7", "space_group": "Pmn2_1", "property": "point defect", "of": {"defect": "Li on Ca's site"}, "method": {"name": "r²SCAN supercell at one k-point, searched from several starting structures in PBEsol, corrected for its size, and set against HSE06's band edges", "program": "VASP 6.6.1, with our DFT code for the band edges and the permittivity, and pydefect 0.10.1 for the correction", "known_error": "Twenty-four acceptors' levels were 0.26 eV from measured ones on average, and mostly too deep, and localised holes were up to 0.8 eV too deep; formation energies were 0.5 eV off for Schottky and Frenkel pairs, nearly all in halides, and a like calculation of neutral oxygen vacancies was 0.8 eV off."}, "notes": ["Charges from +1 to −1 were calculated, in a supercell of 120 atoms whose images lie 9.5 Å apart. There, at one mean-value k-point, away from Γ, VASP relaxed nine defect structures with PBEsol, and then, with r²SCAN, the best at each charge that the defect held. A relaxation stops, often at its first step in the second functional, once it is predicted to gain under 4 meV more in the first or 8 meV in the second, and that gain is counted. One that runs out of steps may have up to 50 meV left. The size correction (after Kumagai and Oba) uses a static permittivity of 9.9 to 13.5 by axis.", "The remaining notes are on the crystal's structure and ground state.", "A real form can lie above another if it is made at high pressure or temperature. DFT can also misrank two forms, as r²SCAN puts rutile above anatase, and hcp Co above bcc.", "The gap in r²SCAN is typically 20 to 30% too narrow, by our tests."], "caution": "Some of these results are doubtful; see the notes after them.", "structure": {"cell": {"a": 10.583, "b": 4.367, "c": 4.192}, "sites": [["Ca", "2a", 0, 0.1955, 0], ["B", "4b", 0.1206, 0.6731, 0.4933], ["B", "4b", 0.2493, 0.8218, 0.0164], ["O", "2a", 0, 0.7831, 0.6033], ["O", "4b", 0.1336, 0.7229, 0.1529], ["O", "4b", 0.1378, 0.3522, 0.5704], ["O", "4b", 0.2251, 0.8629, 0.6571]], "relaxed_in": "r²SCAN", "starting_structure": "a calculated one from the Materials Project"}, "values": {"host_band_gap_eV": 8.59, "stable_charges": [0, -1], "further_charges_may_be_stable": true, "transition_levels": [{"charges": "0/-1", "above_valence_band_eV": 1.66, "below_conduction_band_eV": 6.93, "kind": "hole localised at the defect"}], "formation_energy_with_fermi_level_at_valence_band_top_eV": {"+1": 2.56, "0": 1.73, "-1": 3.39}, "formation_energy_with_fermi_level_in_mid_gap_eV": -0.9, "growth_for_these_energies": {"favours_the_defect": "most", "chemical_potentials_from_elements_at_0_K_eV": {"Li": -3.46, "Ca": -6.74}, "in_equilibrium_with": ["O₂ gas at 1000 K and 1 bar", "solid Ca₂B₆O₁₁ from the Materials Project", "solid CaB₆O₁₀ from the Materials Project", "solid Li₃B₇O₁₂ from the Materials Project"]}, "unpaired_electrons": {"0": 1, "-1": 0}, "capture_of_a_carrier": {"charge_before": 0, "captures": "electron", "zero_phonon_line_eV": 6.93, "relaxation_energy_eV": 1.48, "mean_phonon_energy_meV": 115, "huang_rhys_factor": 12.9, "classical_barrier_to_nonradiative_capture_eV": 5.0, "emission_peak_if_radiative_eV": 5.45, "emission_width_at_300_K_eV": 0.98}}, "ground_state": {"method": "r²SCAN", "program": "our DFT code", "energy_above_hull_meV_per_atom": 6, "magnetic_order": "none"}, "notes_on_the_results": {"notes": ["Aligned by the mean electrostatic potential, HSE06's valence-band top lies 0.89 eV below r²SCAN's, and its conduction-band bottom 0.56 eV above r²SCAN's, whose gap is 7.13 eV with the supercell's settings. Unless it is said below, a deep level stays put while those edges move, so its depth changes by that edge's shift.", "At the level (0/−1) the hole is localised on a single O (one with 2 B and 2 Ca neighbours). Its energy is taken from the orbital that it empties, in the distorted cell with that orbital filled, since r²SCAN would spread it out, and moves with the valence-band top from r²SCAN to HSE06. It isn't known whether the defect can turn positive, since no starting structure put a second hole into the first one's distortion.", "At a charge of −1, it has 3 O at 1.97 to 2.00 Å, where Ca had 9 O at 2.42 to 2.88 Å (of which 6 O are now 2.81 to 3.54 Å away), and lies 0.7 Å off the site. At a charge of 0 the defect has the localised hole. 77% of its orbital is on one O, with 13% in all on two more O nearby. The first O's 2 bonds to B, of 1.43 Å, lengthen by 0.11 Å, and its 2 bonds to Ca, of 2.45 to 3.01 Å, lengthen by 0.23 Å.", "These energies put the crystal 2 meV per atom above its competing phases of other formulas, which is within the functional's error, so it is taken as level with them, which narrows the chemical potentials' range or fixes them.", "At a charge of 0 the defect can capture an electron from the conduction-band bottom, which frees 6.93 eV. The atoms then move, by 2.1 amu^½ Å in mass-weighted distance, and give 1.48 eV to phonons, so the emission peaks at 5.45 eV. Of that relaxation, 0.44 eV is the correction for the cell's size, mostly for the ions' polarisation beyond it. The motion and its forces are only those within the cell. By the forces that set off that motion, the phonons' mean energy is 115 meV, and so the Huang–Rhys factor is 13. That makes the band 0.97 eV wide at half its height in the cold, and 0.98 eV at 300 K. The two states' parabolas cross 5.0 eV up, which is the classical barrier to capture without light. Any error in HSE06's gap passes into these energies. Stiff modes rule the phonons' mean energy, so the Huang–Rhys factor is a lower bound. The electron is taken from its band's edge, though by this method it first traps itself in this crystal, by 0.42 eV, which would lower the zero-phonon line by as much. In our tests in GaN, this method's emission peaks were 0.15 to 0.9 eV too low.", "By this method a hole also traps itself in the perfect crystal, by 1.11 eV, so no more than the rest of its depth binds it to the defect.", "O₂ is taken as no richer than at 1000 K and 1 bar, and all else is at 0 K. With the Fermi level less than 5.20 eV below the conduction-band bottom its energy is below zero, so it would form until it had pushed the Fermi level back.", "Only the nearest neighbours are listed, so longer bonds may be left out. HSE06 often makes so wide a gap too narrow, by a few tenths of an eV or, in the widest, by over 2 eV, so levels may lie further from one edge or both than is given, and one just inside the true gap may be missed. The edges' error also passes into the formation energies of charged states, and of those with a shallow or localised carrier.", "The remaining notes are on the crystal's structure and ground state.", "The crystal lies 6 meV per atom above another structure of this formula, one from the Materials Project in space group P2_1/c."]}, "run_times": {"this_property": ["Our DFT code, r²SCAN single point (24 atoms, 60 k-points): 12 s on 4 vCPUs (AMD EPYC).", "Our DFT code, HSE06 single point with band energies (24 atoms, 36 k-points, bands at 2 k-points): 41 s on 16 vCPUs (AMD EPYC).", "Our DFT code, r²SCAN single point with band energies (24 atoms, 147 k-points, bands at 4 k-points): 20 s on 4 vCPUs (AMD EPYC).", "Our DFT code, r²SCAN DFPT Γ-point phonons, permittivity and Born charges with their ground state (24 atoms, 60 k-points, further k-points of its own for the field's response): 46 s on 16 vCPUs (AMD EPYC).", "pydefect, finite-size charge corrections, 18 runs: 2 to 7 s each on 4 vCPUs (AMD EPYC), summing to 54 s.", "Its runs, timed or not, include those on the perfect crystal, and any on an element, but not those behind its hull of competing phases."]}}